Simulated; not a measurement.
{"material": "an amorphous solid of 80.5% In₂O₃, 16.5% SnO₂, 3.1% ZnO by moles", "nominal_atomic_percent": {"In": 35.14, "O": 60.58, "Sn": 3.6, "Zn": 0.67}, "how_its_cells_were_made": "The learned potential PET-MAD-S 1.6 cooled 6 melts of about 101 atoms (starting temperature 3200 to 3500 K) at 70 to 670 K/ps, with its pressure corrected to DFT's, to 45% of their starting temperature, and then to 300 K in a few ps. VASP, in r²SCAN+rVV10 without spin, then relaxed each glass's atoms and volume at 0 K. Springs kept the hot anions from pairing. So fast a quench leaves more disorder than a real glass has, and the composition may really crystallise or unmix.", "cell": "Number 3 of 6. One cell's values scatter about the glass's.", "atoms_in_the_cell": {"In": 34, "O": 60, "Sn": 4, "Zn": 1}, "structure": {"method": "A learned potential's quench, last relaxed in r²SCAN+rVV10 by our DFT code.", "cubic_cell_side_angstrom": 10.955, "positions_angstrom": {"In": [[7.19, 8.82, 1.38], [1.69, 9.03, 8.83], [10.83, 6.99, 0.27], [7.67, 4.59, 1.97], [7.04, 2.53, 4.61], [4.8, 9.58, 4.44], [2.43, 0.73, 6.5], [7.65, 6.35, 10.1], [1.82, 0.41, 3.51], [7.19, 2.06, 8.56], [7.84, 4.84, 7.02], [10.35, 5.34, 4.04], [6.5, 7.89, 7.24], [7.87, 10.49, 4.55], [2.01, 4.73, 1.07], [1.52, 4.15, 8.49], [5.01, 4.11, 10.23], [0.46, 10.7, 0.69], [10.15, 2.38, 2.96], [4.98, 6.61, 1.6], [10.02, 3.77, 0.02], [2.23, 6.89, 6.43], [4.84, 5.79, 4.9], [4.97, 10.82, 8.57], [6.95, 1.42, 1.05], [4.55, 3.32, 7.07], [2.69, 1.68, 10.66], [10.07, 2.03, 6.19], [7.96, 7.2, 4.5], [1.93, 3.98, 5.12], [2.35, 7.52, 3.28], [4.11, 9.91, 0.87], [4.29, 3.13, 2.97], [10.21, 6.93, 7.62]], "O": [[6.13, 0.53, 4.48], [5.47, 8.15, 0.26], [5.97, 6.52, 8.87], [0.76, 5.43, 7.12], [10.87, 3.41, 4.81], [9.65, 7.12, 3.19], [2.44, 2.57, 3.63], [3.01, 10.33, 7.79], [0.75, 8.37, 6.91], [6.38, 5.26, 0.53], [5.44, 1.46, 7.39], [7.15, 10.87, 9.01], [4.32, 0.5, 10.41], [3.74, 7.66, 5.07], [8.47, 9.78, 2.65], [0.59, 2.2, 10.85], [6.3, 2.51, 10.43], [1.53, 6.63, 1.59], [6.27, 2.84, 2.53], [8.46, 8.32, 7.73], [0.59, 0.59, 5.5], [8.24, 8.3, 10.63], [6.17, 4.01, 8.21], [1.41, 5.98, 4.48], [5.05, 8.82, 8.24], [1.22, 0.02, 9.68], [9.12, 5.63, 0.56], [0.72, 5.01, 10.31], [3.37, 0.01, 4.77], [3.5, 3.27, 0.97], [8.11, 2.8, 6.6], [10.85, 8.82, 1.26], [9.55, 10.95, 10.56], [6.61, 8.8, 5.23], [8.88, 1.44, 4.43], [0.38, 2.44, 7.84], [3.84, 5.83, 10.85], [9.44, 9.22, 5.03], [3.47, 5.11, 6.29], [3.3, 3.29, 9.17], [0.09, 4.12, 2.11], [9.82, 10.93, 7.77], [8.69, 2.67, 1.41], [6.58, 6.2, 5.92], [4.1, 8.6, 2.6], [1.21, 9.19, 3.79], [10.85, 0.43, 2.62], [8.33, 4.4, 3.86], [9.08, 2.62, 9.43], [2.72, 7.1, 8.43], [5.28, 3.62, 4.99], [9.25, 6.11, 5.84], [10.72, 8.12, 9.42], [2.62, 2.72, 6.6], [4.05, 5.36, 3.0], [6.79, 7.04, 2.7], [2.44, 0.23, 1.46], [2.97, 8.74, 10.5], [6.08, 10.6, 1.54], [8.9, 5.57, 8.63]], "Sn": [[8.77, 9.65, 9.2], [4.28, 7.45, 9.61], [10.55, 1.25, 9.24], [10.29, 9.06, 3.15]], "Zn": [[10.77, 9.9, 6.26]]}}, "density": {"method": "The volume that VASP's r²SCAN+rVV10 gave after the learned potential's quench.", "known_error": "It was 4% from the measured density (root mean square) in 45 oxide glasses and dense films.", "g_per_cm3": 6.83}, "thermal_conductivity": {"method": "Calculated by the harmonic theory of Allen and Feldman, in r²SCAN+rVV10 without spin, by our plane-wave PAW DFT code. That relaxed the cell's atoms again at its volume, to 0.003 eV/Å, and found its force constants by perturbation theory, at 500 eV and Γ. They were interpolated to 4×4×4 wavevectors, with the long-ranged forces of the Born charges. A mode's diffusivity sums its couplings to the others by the heat flux, and we gave that sum's delta function a Gaussian's standard deviation of 1 meV, which is four spacings of the lower half of the modes. The modes have Bose–Einstein statistics, and the structure is frozen at every temperature. Anharmonicity, the long free paths of sound waves, any electrons' heat and a film's interfaces are left out.", "known_error": "It usually reads low, and it failed its check on films. For about 55 bulk oxide glasses at room temperature, it gave a median 0.8 of the measured value, and 0.65 to 1.1 for eight in ten. About a quarter of those were measured as diffusivities, which we multiplied by our own heat capacities. For 19 oxide and nitride films the median was 0.8 too, but that range was 0.5 to 1.6, and it predicted the changes between one laboratory's films no better than assuming none. In–Zn and In–Ga–Zn oxides read 0.45 to 0.75, and no oxide of Hf or Zr could be checked. Other temperatures are nearly unchecked, and the cold values can be much lower still, as Si₃N₄'s was at 100 K.", "at_300_k_w_per_m_k": 0.791, "along_x_y_and_z_at_300_k_w_per_m_k": [0.844, 0.779, 0.749], "by_temperature_w_per_m_k": {"100 K": 0.457, "150 K": 0.592, "200 K": 0.685, "250 K": 0.748, "300 K": 0.791, "400 K": 0.842, "500 K": 0.87, "600 K": 0.886}}, "dielectric_response": {"method": "Perturbation theory in r²SCAN+rVV10 by our DFT code, on a shifted 2×2×2 mesh, with the ions' part from the harmonic modes at Γ. One soft mode can dominate that part in a cell.", "known_error": "These weren't themselves checked against measurements. In 356 oxide cells both constants were a median 2% above those of a method in VASP, whose static constant erred by about 25% against measured oxides. That one was 1.6 to 1.8 times too high for five of nine films with much La or Zr, and only 0.4 to 0.6 of the four highest measured constants, those of Nb₂O₅, SrTa₂O₆, LaLuO₃ and a bismuth borate.", "electronic_dielectric_constant": 4.54, "static_dielectric_constant": 20.0, "mean_born_charges_e": {"In": 3.27, "O": -2.15, "Sn": 3.92, "Zn": 2.22}}, "notes_on_the_results": {"remarks": ["1 of the 6 melts showed Bragg peaks at first, and ended amorphous only when cooled again, faster."]}, "run_times": ["r²SCAN+rVV10 relaxation, perturbation theory with a field and Allen–Feldman sums in our DFT code (99 atoms): 781 s on 16 vCPUs (AMD EPYC)."]}